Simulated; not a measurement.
{"formula": "La2Cu4Sn3Ge", "space_group": "P-4m2", "property": "plasma frequency and Fermi velocity", "method": {"name": "r²SCAN", "program": "The DFT code and BoltzTraP2 26.3.1", "known_error": "In our tests on 28 metals, its plasma frequencies missed the measured ones by 13% in the median and were mostly too high, most of all in the magnets Fe and FeSn, at 1.7 and 2.6 times the measured."}, "notes": ["BoltzTraP2 interpolated the bands from 1650 irreducible k-points. The sums over the Fermi surface are at 300 K, without spin–orbit coupling. The plasma frequency is Drude's, unscreened. All electrons are taken to have one mean free path λ, which isn't calculated. Correlations that make electrons heavier are left out."], "structure": {"cell": {"a": 4.46, "c": 10.405}, "sites": [["La", "2g", 0, 0.5, 0.2497], ["Cu", "1a", 0, 0, 0], ["Cu", "1b", 0.5, 0.5, 0], ["Cu", "2g", 0, 0.5, 0.6237], ["Sn", "1c", 0.5, 0.5, 0.5], ["Sn", "2g", 0, 0.5, 0.8707], ["Ge", "1d", 0, 0, 0.5]], "relaxed_in": "r²SCAN", "starting_structure": "a calculated one from the Alexandria database"}, "values": {"plasma_frequency_eV": 4.16, "rms_fermi_velocity_1e5_m_per_s": 6.23, "resistivity_times_mean_free_path_1e-16_ohm_m2": 18.9, "lowest_plasma_frequency_eV": 3.58, "highest_plasma_frequency_eV": 4.42, "resistivity_times_mean_free_path_along_best_axis_1e-16_ohm_m2": 16.7, "resistivity_times_mean_free_path_along_worst_axis_1e-16_ohm_m2": 25.7}, "ground_state": {"method": "r²SCAN", "program": "dft", "energy_above_hull_meV_per_atom": 31, "magnetic_order": "none"}, "notes_on_the_results": {"notes": ["The plasma frequency is 4.42 eV in the ab plane and 3.58 along c, with a root mean square of 4.16. On their own k-mesh, these sums have 0.35 states per eV and atom at the Fermi level.", "The resistivity times λ is 16.7 × 10⁻¹⁶ Ω m² in the ab plane and 25.7 along c, with a harmonic mean of 18.9."]}, "run_times": {"this_property": ["r²SCAN single point with band energies (10 atoms, 256 k-points, bands at 50 k-points): 36 s on 4 vCPUs (AMD EPYC).", "r²SCAN single point with band energies, 9 runs (10 atoms, 256 k-points): from 17 s (bands at 105 k-points) to 47 s (bands at 825 k-points) on 16 vCPUs (AMD EPYC), summing to 5.1 min.", "BoltzTraP2, band interpolation and Boltzmann transport, 5 runs (10 atoms, 5 bands): from 5 s (50 irreducible k-points) to 21 s (1,650 irreducible k-points) on 4 vCPUs (AMD EPYC), summing to 45 s.", "Together these used 87 vCPU-minutes."]}}